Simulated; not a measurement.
{"formula": "C6H13N3O9S2", "space_group": "P-1", "property": "spin–orbit splittings at the band edges", "method": {"name": "r²SCAN with spin–orbit coupling", "program": "dft", "known_error": "In our tests on 11 semiconductors with no atom heavier than tellurium, r²SCAN's split-off energies were typically 5% under the measured ones (in Carrier and Wei, arXiv:cond-mat/0403409), while its gaps are usually too narrow, and its spin splittings have had only one test against measurement (Sakano et al., arXiv:1205.3005)."}, "notes": ["The bands, and so the gap, were made self-consistent with spin–orbit coupling, with no atom moved.", "The crystal has an inversion, which with time reversal keeps every level twofold, so no band's spins are split.", "Coordinates of k are in the reciprocal axes of the conventional cell.", "The remaining notes are on the crystal's structure and ground state.", "In a crystal of molecules, the gap in r²SCAN+rVV10 was typically 35 to 45% narrower than by G₀W₀ in our tests."], "values": {"r²SCAN_gap_without_the_coupling_eV": 3.28, "r²SCAN_gap_with_the_coupling_eV": 3.28, "valence_top_at": "zone-boundary point k = (0, 0, 0.5)", "conduction_bottom_at": "near k = (0.5, 0.5, 0.33)", "valence_spin_splitting_meV": 0, "valence_spin_splitting_coefficient_α_eV_Å": 0, "conduction_spin_splitting_meV": 0, "conduction_spin_splitting_coefficient_α_eV_Å": 0}, "structure": {"cell": {"a": 6.844, "b": 7.374, "c": 12.459, "alpha": 89.05, "beta": 81.9, "gamma": 85.56}, "sites": [["C", "2i", 0.2026, 0.0477, 0.4095], ["C", "2i", 0.2084, 0.386, 0.4036], ["C", "2i", 0.2238, 0.2242, 0.4607], ["C", "2i", 0.2666, 0.2255, 0.5667], ["C", "2i", 0.2735, 0.5479, 0.5551], ["C", "2i", 0.2925, 0.3894, 0.6142], ["H", "2i", 0.077, 0.7242, 0.8358], ["H", "2i", 0.0915, 0.9519, 0.8638], ["H", "2i", 0.1568, 0.7787, 0.9513], ["H", "2i", 0.1639, 0.9301, 0.2817], ["H", "2i", 0.177, 0.3975, 0.3208], ["H", "2i", 0.222, 0.6617, 0.4105], ["H", "2i", 0.2656, 0.2672, 0.9156], ["H", "2i", 0.2813, 0.0984, 0.6108], ["H", "2i", 0.2911, 0.6817, 0.5853], ["H", "2i", 0.3267, 0.3959, 0.6961], ["H", "2i", 0.3052, 0.4264, 1.0056], ["H", "2i", 0.3858, 0.2068, 1.022], ["H", "2i", 0.4978, 0.3285, 0.9242], ["O", "2i", 0.013, 0.49, 0.1906], ["O", "2i", 0.0754, 0.1927, 0.8503], ["O", "2i", 0.1537, 0.0599, 0.3115], ["O", "2i", 0.1943, 0.7283, 0.2519], ["O", "2i", 0.2285, 0.6562, 0.0604], ["O", "2i", 0.231, 0.9048, 0.458], ["O", "2i", 0.3869, 0.8709, 0.699], ["O", "2i", 0.4699, 0.622, 0.8207], ["O", "2i", 0.4853, 0.9372, 0.875], ["N", "2i", 0.1515, 0.8192, 0.8709], ["N", "2i", 0.2327, 0.5408, 0.4528], ["N", "2i", 0.3614, 0.3073, 0.9664], ["S", "2i", 0.0888, 0.6684, 0.1639], ["S", "2i", 0.4047, 0.8111, 0.8082]], "relaxed_in": "r²SCAN+rVV10", "starting_structure": "a measured one from the Crystallography Open Database"}, "ground_state": {"method": "r²SCAN+rVV10", "program": "dft", "energy_above_hull_meV_per_atom": 120, "magnetic_order": "none"}, "notes_on_the_results": {"notes": ["Without the coupling, neither edge is a threefold level that lies clear of the other bands, so no split-off energy is given.", "The remaining notes are on the crystal's structure and ground state.", "Its volume ends 5% smaller than in the measured structure from which it began. The calculation leaves out thermal and zero-point expansion."]}, "run_times": {"this_property": ["r²SCAN single point, 2 runs (66 atoms): 9 s (18 k-points) and 36 s (72 k-points) on 16 vCPUs (Intel Xeon).", "r²SCAN single point with band energies, 2 runs (66 atoms, 18 k-points): 27 s (bands at 94 k-points) and 38 s (bands at 52 k-points) on 16 vCPUs.", "r²SCAN+SOC single point with band energies (66 atoms, 18 k-points, with a search for the band edges over many further k-points): 54 s on 16 vCPUs (Intel Xeon).", "Together these used 44 vCPU-minutes."]}}